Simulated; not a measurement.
{"formula": "Ti6Rh7Al16", "space_group": "Fm-3m", "property": "surface energy and work function", "of": {"face": "(1 0 0)", "terminations": ["4 Al, with Ti at 0.24 Å beneath it as cut", "4 Al, with Ti4Rh3 at 1.45 Å beneath it as cut"]}, "method": {"name": "r²SCAN on a slab", "program": "dft", "known_error": "In our r²SCAN tests on four faces of Fe and Ni, work functions were 0.25 to 1.0 eV too low, and Fe's mean surface energy matched measurement; other magnets' are untested."}, "notes": ["The slab was started in the crystal's magnetic order, and no other was tried at the face.", "The surface stress is rough: in our test on one face of a metal, it went from 0.8 to 1.9 N/m with the mesh and the thickness.", "The cut breaks 16.5 Al–Al (2.74 Å), 16.5 Rh–Al (2.46 to 2.64 Å), 16.5 Ti–Al (2.72 to 3.17 Å), 5.5 Ti–Rh (3.13 Å) and 5.5 Ti–Ti (3.05 Å) bonds per nm², for the two new faces together.", "The slab's two sides differ, so its energy and stress are their means, and any pair of numbers is in the order of the terminations.", "The slab is bare and stoichiometric. A learned potential (PET-OMat) chose its cut and starting positions, from which r²SCAN relaxed it, with its middle held. A reconstruction may have been missed, and no other thickness was tried."], "caution": "The crystal's structure or ground state is in some doubt; see the notes after the results.", "values": {"mean_surface_energy_J_per_m2": 2.07, "work_function_eV": [4.2, 3.89], "mean_tensile_surface_stress_averaged_over_directions_N_per_m": 1.3, "outer_atoms_move_out_from_slab_middle_A": [{"Al": -0.07}, {"Al": -0.21}]}, "structure": {"cell": {"a": 12.044}, "sites": [["Ti", "24e", 0.321, 0, 0], ["Rh", "4a", 0, 0, 0], ["Rh", "24d", 0, 0.25, 0.25], ["Al", "32f", 0.1199, 0.1199, 0.1199], ["Al", "32f", 0.341, 0.341, 0.341]], "relaxed_in": "r²SCAN", "starting_structure": "a calculated one from the Materials Project", "slab": {"atoms": 58, "thickness_A": 12.0, "surface_cell": {"a": 8.52, "b": 8.52, "gamma": 90.0}}}, "ground_state": {"method": "r²SCAN", "program": "dft", "energy_above_hull_meV_per_atom": 19, "magnetic_order": "ferromagnetic", "kind_of_order_is_decided_in_this_method": false}, "notes_on_the_results": {"notes": ["Another cut of this face gives 1.97 J/m².", "The remaining notes are on the crystal's structure and ground state.", "The magnetic order is undecided, since the lowest states are too close to rank with confidence. DFT often gives a metal weak moments that the real one lacks, so this one's may not be real."]}, "run_times": {"this_property": ["The learned potential PET-OMat, first guess at the structure, which DFT may not use (29 atoms): 9 s on 4 vCPUs (Intel Xeon).", "The learned potential PET-OMat, screening and relaxations of candidate slabs, 4 runs: from 55 s (at most 96 atoms, 1 face) to 3.9 min (at most 169 atoms, 3 faces) on 16 vCPUs (AMD EPYC), summing to 9.8 min.", "r²SCAN relaxation in a fixed cell (58 atoms, 25 k-points, spin-polarised, cell with vacuum, 5 steps): 8 s on one H100 GPU.", "r²SCAN relaxation in a fixed cell, 4 runs (spin-polarised, cell with vacuum): from 2.2 min (58 atoms, 25 k-points, 7 steps) to 9.1 min (87 atoms, 15 k-points, 6 steps) on 16 vCPUs (Intel Xeon), summing to 24 min.", "r²SCAN single point, 3 runs (spin-polarised): from 7 s (29 atoms, 490 k-points) to 13 s (29 atoms, 560 k-points) on one H100 GPU, summing to 27 s.", "r²SCAN single point, 4 runs (spin-polarised): from 5.2 min (58 atoms, 49 k-points, cell with vacuum) to 34 min (29 atoms, 539 k-points) on 4 vCPUs, summing to 60 min.", "r²SCAN single point, 4 runs (spin-polarised): from 2.4 min (58 atoms, 49 k-points, cell with vacuum) to 8.7 min (87 atoms, 35 k-points, cell with vacuum) on 16 vCPUs, summing to 20 min.", "Together these used 18 vCPU-hours and 36 s of an H100.", "These runs were for 5 cuts of its faces together."]}}